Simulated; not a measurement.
{"material": "amorphous Si₈₂Mg₁₈ oxynitride with 38% N", "family": "silicate, aluminate and oxynitride glasses", "design": {"Al": 0, "Mg": 18, "Sr": 0, "La": 0, "Y": 0, "Sc": 0, "Ta": 0, "Ti": 0, "nitrogen": 38}, "nominal_atomic_percent": {"Si": 32.42, "Mg": 7.12, "O": 37.49, "N": 22.98}, "method": "A learned potential (a NEP fitted to r²SCAN) cooled 16 melts of about 400 atoms from 4206 K at 7 K/ps in LAMMPS. Anions were kept from pairing in the melts, and any percentage of N in the name is of the anions. The densities and neighbours are the potential's, at 300 K, over the 16 that stayed amorphous. The mean coordination counts the anions around a cation, which lie within 2.7 Å of Mg and 2.1 Å of Si, or 0.1 Å more for nitrogen. The neighbours are counted in the same way. The rest are means over small cells, which the potential quenched faster. r²SCAN in the DFT code relaxed the atoms without spin, in a cell whose volume the potential had set, and HSE06 was run on the result. A gap lies between a cell's highest filled and lowest empty levels at Γ, so tail and defect states count. The formation energy is from the elements' crystals and O₂ and N₂ molecules, with no correction. The quench is many orders of magnitude faster than any real melt's, and the glass has no hydrogen or pores, so a deposited film may be denser or lighter. This composition may crystallise, unmix or lose nitrogen when it is really melted.", "check_against_measurements": {"summary": "This method's density was compared with 56 measurements on bulk silicate, aluminate and oxynitride glasses, of which 23 were new after the potential's last refit. It was 4% low on average and 11% low at worst, in the only glass with Ta, and a change between two glasses was off by 3.7% (root mean square). Only one glass had Ti, and every one with nitrogen also had Mg, Sr, Sc, Y or La. The number density is the same quantity over the known mean mass, so it has the same errors. No deposited film was compared, and nor was any gap, formation energy or coordination number.", "properties": {"density": {"bar": "met", "least_change_taken_as_resolved": "8%"}, "number density": {"bar": "met", "least_change_taken_as_resolved": "8%"}}}, "density_g_per_cm3": {"mean": 2.661, "standard_error": 0.008}, "atoms_per_nm3": {"mean": 79.922, "standard_error": 0.241}, "mean_coordination": {"mean": 4.106, "standard_error": 0.006}, "formation_energy_ev_per_atom": {"mean": -2.106, "standard_error": 0.005}, "r2scan_gap_ev": {"mean": 3.432, "standard_error": 0.14}, "hse06_gap_ev": {"mean": 4.354, "standard_error": 0.135}, "each_glass_density_g_per_cm3": [2.611, 2.626, 2.711, 2.62, 2.695, 2.677, 2.667, 2.67, 2.679, 2.657, 2.67, 2.708, 2.618, 2.682, 2.653, 2.629], "neighbours": {"Mg": {"O": {"number": 3.055, "distance_angstrom": 2.123}, "N": {"number": 1.522, "distance_angstrom": 2.188}}, "Si": {"O": {"number": 2.11, "distance_angstrom": 1.646}, "N": {"number": 1.893, "distance_angstrom": 1.73}}}, "small_cells": {"asked": 6, "relaxed": 6, "with_hse06": 6, "whose_relaxation_ended_early": 0, "with_crystalline_order": 0}, "run_times": ["a learned potential's quench at 7 K/ps in LAMMPS, 4 melts to a run, 4 runs (399 to 402 atoms): 4,402 to 4,621 s each on 4 vCPUs (AMD EPYC).", "a learned potential's quench of 6 small cells in LAMMPS (78 atoms): 342 s on 4 vCPUs (AMD EPYC).", "r²SCAN relaxation, 6 runs (78 to 79 atoms): 23 to 65 s each on 16 vCPUs (AMD EPYC, Intel Xeon).", "r²SCAN single point, 6 runs (78 to 79 atoms): 5 to 9 s each on 16 vCPUs (AMD EPYC).", "HSE06 single point, 6 runs (78 to 79 atoms): 12 to 45 s each on 16 vCPUs (AMD EPYC, Intel Xeon)."]}